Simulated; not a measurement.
{"formula": "La2TaRh3Ge4", "space_group": "P-4m2", "property": "Bader charges", "method": {"name": "r²SCAN, with Bader's analysis of the density", "program": "our DFT code", "known_error": "In our tests on over 100 crystals, our DFT code's and VASP's mean charges of an element differed by 0.01 e in the median, and by about 0.3 e at most, in perchlorates, where our DFT code's match a calculation with all the electrons."}, "notes": ["Sites are numbered by element in the order of the structure's list, and are given only where an element's atoms differ by 0.05 e or more.", "A Bader charge is not an oxidation state: in a salt it's usually smaller, and in an alloy it also counts how the atoms share the space.", "Our own script averages the atoms' charges, and gives any maximum of the density on a bond between two like atoms of a non-metal or metalloid to those atoms.", "Electrons between the atoms, as in an electride, count as an atom's unless the density has a maximum there.", "The values leave out spin–orbit coupling."], "values": {"mean_charges_e": {"La": 1.57, "Ta": 1.03, "Rh": -0.96, "Ge": -0.33}, "charges_of_unlike_sites_e": {"Rh1": -0.92, "Rh2": -0.98, "Ge1": 0.1, "Ge2": 0.1, "Ge3": -0.75}, "mean_basin_volumes_Å3": {"La": 21.0, "Ta": 17.2, "Rh": 20.6, "Ge": 17.9}}, "structure": {"cell": {"a": 4.224, "c": 10.787}, "sites": [["La", "2g", 0, 0.5, 0.2618], ["Ta", "1a", 0, 0, 0], ["Rh", "1b", 0.5, 0.5, 0], ["Rh", "2g", 0, 0.5, 0.6203], ["Ge", "1c", 0.5, 0.5, 0.5], ["Ge", "1d", 0, 0, 0.5], ["Ge", "2g", 0, 0.5, 0.855]], "relaxed_in": "r²SCAN", "starting_structure": "a calculated one from the Alexandria database"}, "ground_state": {"method": "r²SCAN", "program": "our DFT code", "energy_above_hull_meV_per_atom": 95, "magnetic_order": "none"}, "run_times": {"this_property": ["Our DFT code, r²SCAN single point with Bader charges (10 atoms, 432 k-points): 31 s on 4 vCPUs (AMD EPYC)."]}}